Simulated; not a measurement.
{"formula": "YMgPt4", "space_group": "F-43m", "property": "Bader charges", "method": {"name": "r²SCAN, with Bader's analysis of the density", "program": "our DFT code", "known_error": "In our tests on over 100 crystals, our DFT code's and VASP's mean charges of an element differed by 0.01 e in the median, and by about 0.3 e at most, in perchlorates, where our DFT code's match a calculation with all the electrons."}, "notes": ["A Bader charge is not an oxidation state: in a salt it's usually smaller, and in an alloy it also counts how the atoms share the space.", "Our own script averages the atoms' charges, and gives any maximum of the density on a bond between two like atoms of a non-metal or metalloid to those atoms.", "Electrons between the atoms, as in an electride, count as an atom's unless the density has a maximum there.", "The values leave out spin–orbit coupling."], "values": {"mean_charges_e": {"Y": 1.81, "Mg": 1.58, "Pt": -0.85}, "mean_basin_volumes_Å3": {"Y": 14.5, "Mg": 6.7, "Pt": 21.5}}, "structure": {"cell": {"a": 7.544}, "sites": [["Y", "4a", 0, 0, 0], ["Mg", "4c", 0.25, 0.25, 0.25], ["Pt", "16e", 0.6243, 0.6243, 0.6243]], "relaxed_in": "r²SCAN", "starting_structure": "a calculated one from the Alexandria database"}, "ground_state": {"method": "r²SCAN", "program": "our DFT code", "energy_above_hull_meV_per_atom": 39, "magnetic_order": "none"}, "notes_on_the_results": {"notes": ["The remaining notes are on the crystal's structure and ground state.", "Spin–orbit coupling takes the ground state's density of states at the Fermi level from 0.36 to 0.46 per eV per atom."]}, "run_times": {"this_property": ["Our DFT code, r²SCAN single point with Bader charges (6 atoms, 9×9×9 k-mesh): 8 s on 4 vCPUs (AMD EPYC)."]}}